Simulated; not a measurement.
{"formula": "Ti3Sn7O20", "space_group": "Cmmm", "property": "point defect", "of": {"defect": "Ho on Sn's site", "site": ["Sn", "2c", 0.5, 0, 0.5]}, "method": {"name": "HSE06 supercell at one k-point, with the atoms held where r²SCAN left them after a search in PBEsol, and corrected for its size, with the 4f electrons of Ho held in the core, as many as Ho³⁺ has", "program": "VASP 6.6.1, with our DFT code for the band gap and the permittivities, and pydefect 0.10.1 for the correction", "known_error": "This sort of defect wasn't checked systematically, but donors' levels deeper than 0.1 eV were 0.3 eV from measured ones on average, and anion vacancies' 0.5 eV; any level at which the 4f shell of Ho gains or loses an electron is missing, and so is any charge that needs one."}, "notes": ["The 4f electrons of Ho are held in the core, so any band edge, level or trapping that they would bring is left out.", "Only the nearest neighbours are listed, so longer bonds may be left out.", "In such a compound of Ti, HSE06's gap may be too wide as well as too narrow, and the levels' depths err with it.", "The remaining notes are on the crystal's structure and ground state.", "The gap in r²SCAN is typically 20 to 30% too narrow, by our tests."], "caution": "Some of these results are doubtful; see the notes after them.", "values": {"host_band_gap_eV": 3.7, "stable_charges": null, "transition_levels": [{"charges": "0/-1", "above_valence_band_eV": null, "below_conduction_band_eV": null}]}, "structure": {"cell": {"a": 6.657, "b": 6.662, "c": 15.678}, "sites": [["Ti", "2a", 0, 0, 0], ["Ti", "4l", 0, 0.5, 0.2995], ["Sn", "2c", 0.5, 0, 0.5], ["Sn", "4k", 0, 0, 0.1993], ["Sn", "4k", 0, 0, 0.3975], ["Sn", "4l", 0, 0.5, 0.0995], ["O", "4h", 0.1942, 0, 0.5], ["O", "4i", 0, 0.2972, 0], ["O", "8n", 0, 0.3088, 0.2032], ["O", "8n", 0, 0.3092, 0.3955], ["O", "8o", 0.1912, 0, 0.0959], ["O", "8o", 0.2029, 0, 0.2987]], "relaxed_in": "r²SCAN", "starting_structure": "a calculated one from the Materials Project"}, "ground_state": {"method": "r²SCAN", "program": "our DFT code", "energy_above_hull_meV_per_atom": 30, "magnetic_order": "none"}, "notes_on_the_results": {"notes": ["Charges from +1 to −1 were calculated, in a supercell of 120 atoms whose images lie 9.4 Å apart. There, at one mean-value k-point, away from Γ, VASP relaxed ten defect structures with PBEsol, and then, with r²SCAN, the best at each charge that the defect held. A relaxation stops, often at its first step in the second functional, once it is predicted to gain under 4 meV more in the first or 8 meV in the second, and that gain is counted. One that runs out of steps may have up to 50 meV left. The size correction (after Kumagai and Oba) uses a static permittivity of 20 to 23 by axis. Of three sites it is on the one that is lowest at a charge of −1, by 0.20 and 0.24 eV in PBEsol. Its other charges were started only there, and on another site its levels may differ. Of the four sites that Sn has, only three were calculated.", "VASP then ran HSE06 on two of the defect's structures and on the perfect cell, with the atoms held. Those are the states that were stable in r²SCAN or might become so, and the hybrid hasn't tested any other charge. The valence-band top is the perfect cell's highest level, moved by r²SCAN's step from its k-point to the true top, and the gap of 3.7 eV is HSE06's by our DFT code. These values leave out spin–orbit coupling, which hardly changes the ground state's gap.", "The study in r²SCAN has these doubts. A hole traps itself beside it by 0.38 eV, and in the perfect crystal by 0.29 eV, so the defect hardly binds it, and the energy and levels at a charge of 0 aren't counted. The hybrid ran only on its structures, so a level beside a charge of 0 isn't settled here either.", "As the Fermi level rises through the gap, the defect's charge seems to go from 0 to −1. (0/−1) isn't settled: at a charge of 0, the study in r²SCAN, with self-interaction taken out, traps its hole, and the hybrid binds it less than that study does, and by under 0.6 eV if at all, on a structure from that study. It isn't known whether the defect can turn positive.", "Counting from the valence-band top, the study from r²SCAN's energies, in the same gap, has (0/−1) at 0.38 eV. That study's energy at a charge of 0 isn't plain r²SCAN's, whose self-interaction tends to spread a carrier. The trapped hole's energy is taken from its orbital, as calculated in the same structure without that carrier. Not all of that study's levels are settled.", "At a charge of −1, it has 6 O at 2.14 to 2.21 Å, where Sn had 6 O at 2.04 to 2.07 Å.", "With self-interaction taken out, the study in r²SCAN traps a hole 0.38 eV from the valence-band top, at a charge of 0. Methods can differ by half an eV or more on such a carrier, even on one structure.", "These further numbers aren't settled. A state at a charge of 0 isn't counted, since a carrier is bound less than in r²SCAN with its self-interaction taken out. If it is counted, then by HSE06's own states, at 0 and −1, (0/−1) lies 0.24 eV above the valence-band top.", "No starting structure put a second hole into the first one's distortion, so a state with two may lie lower than any here, which would deepen its level or add one."]}, "run_times": {"this_property": ["Our DFT code, r²SCAN single point (30 atoms, 32 k-points): 15 s on 4 vCPUs (Intel Xeon 6975P-C).", "Our DFT code, HSE06 single point with band energies (30 atoms, 36 k-points, bands at 2 k-points): 78 s on 16 vCPUs (AMD EPYC 9R45).", "Our DFT code, r²SCAN single point with band energies (30 atoms, 50 k-points, bands at 4 k-points): 11 s on 4 vCPUs (AMD EPYC 9R45).", "Our DFT code, r²SCAN DFPT Γ-point phonons, permittivity and Born charges with their ground state (30 atoms, 50 k-points, further k-points of its own for the field's response): 5.3 min on 4 vCPUs (AMD EPYC 9R45).", "pydefect, finite-size charge corrections, 15 runs: 2 to 4 s each on 4 vCPUs (AMD EPYC), summing to 43 s.", "Its runs, timed or not, include those on the perfect crystal, and the semilocal search for the defect's structures."]}}